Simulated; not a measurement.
{"formula": "K2CdMnCl6", "space_group": "Fm-3m", "property": "relaxed structure and formation energy", "method": {"name": "r²SCAN+U+rVV10 (U = 1.7 eV on Mn)", "program": "dft", "known_error": "On oxides and halides with a U in our tests, it missed measured formation enthalpies by 0.03 eV per atom and volumes by 2% on average. Its competing phases and elements may have used any of our builds. Put on one zero, their energies agreed within 0.13 meV per atom in nine of ten, but about one magnetic run in fifty ended in another state."}, "notes": ["A learned potential took the relaxation's first steps, and DFT finished it. No distortion of lower symmetry was looked for, except any that an order of spins or orbitals brings, so the crystal may be unstable against one.", "The hull is built from a list of measured and predicted phases of these elements, in the same method. Most of those were relaxed by a learned potential and then loosely by DFT, which in a few left the potential's cell as it was.", "The energies of the metals with a U, and of O₂, F₂ and Cl₂, each have a shift that is fitted to measured formation enthalpies.", "The formation energy is relative to bcc K, hcp Cd, Mn's fitted energy and Cl₂'s fitted energy.", "Our list of phases has no other structure of this formula, so none was compared.", "Its gap is called direct or indirect in the zone of the magnetic cell, which is twice as large as the crystal's primitive cell and folds its bands.", "In our tests on five chlorides and bromides, the gap in r²SCAN with a U was up to 1.5 eV too narrow.", "r²SCAN+U+rVV10 can choose the wrong magnetic order, or give one to a crystal that really has none."], "structure": {"cell": {"a": 10.156}, "sites": [["K", "8c", 0.25, 0.25, 0.25], ["Cd", "4a", 0, 0, 0], ["Mn", "4b", 0.5, 0.5, 0.5], ["Cl", "24e", 0.2543, 0, 0]], "relaxed_in": "r²SCAN+U+rVV10 (U = 1.7 eV on Mn)", "before_relaxation": {"source": "a calculated one from the Open Quantum Materials Database", "space_group": "Fm-3m", "cell": {"a": 10.194}, "sites": [["K", "8c", 0.25, 0.25, 0.25], ["Cd", "4a", 0, 0, 0], ["Mn", "4b", 0.5, 0.5, 0.5], ["Cl", "24e", 0.2562, 0, 0]]}}, "values": {"formation_energy_eV_per_atom": -1.787, "energy_above_hull_meV_per_atom": 48, "band_gap_eV": 2.69, "gap_is_direct": true, "least_direct_gap_eV": 2.69, "density_g_per_cm3": 2.91, "volume_Å3_per_atom": 26.19, "magnetic_order": "antiferromagnetic", "kind_of_order_is_decided_in_this_method": true, "net_moment_μB_per_formula_unit": 0.0, "dimensions_of_bonding": 3, "is_polar": false, "nearest_neighbours_Å": {"Mn–Cl": 2.5, "Cd–Cl": 2.58, "K–Cl": 3.59}, "neighbours": {"K": "12 Cl at 3.59 Å [KCl₁₂ cuboctahedron]", "Cd": "6 Cl at 2.58 Å [CdCl₆ octahedron]", "Mn": "6 Cl at 2.50 Å [MnCl₆ octahedron]", "Cl": "1 Mn at 2.50 Å, 1 Cd at 2.58 Å (Mn–Cl–Cd 180°) and 4 K at 3.59 Å"}, "lowest_mixture_of_other_formulas": [{"formula": "KCdCl3", "space_group": "Pnma", "share_of_atoms": 0.5, "formation_energy_eV_per_atom": -1.751, "structure_is_from": "the Materials Project"}, {"formula": "KMnCl3", "space_group": "Pnma", "share_of_atoms": 0.5, "formation_energy_eV_per_atom": -1.919, "structure_is_from": "the Materials Project"}], "energy_above_that_mixture_meV_per_atom": 48}, "notes_on_the_results": {"notes": ["Through its 6 Cl, Cd shares corners with 6 Mn. Through its 6 Cl, Mn shares corners with 6 Cd. That count leaves out K.", "Occupations of the d shells' natural orbitals, out of 1 for each spin, with U = 1.7 eV on Mn: Mn, majority 1.00 × 3, 0.99 × 2 and minority 0.10 × 2, 0.03 × 3."]}, "run_times": {"relaxation_and_ground_state": ["The learned potential PET-OMat, first guess at the structure, which DFT may not use (10 atoms): 9 s on 4 vCPUs (AMD EPYC).", "r²SCAN+U+rVV10 single point, 5 runs (spin-polarised): from 8 s (10 atoms, 3×3×3 k-mesh, light settings) to 20 s (20 atoms, 16 k-points, light settings) on 4 vCPUs (Intel Xeon), summing to 63 s.", "r²SCAN+U+rVV10 relaxation, 3 runs (spin-polarised): from 4 s (10 atoms, 6×6×6 k-mesh, 2 steps) to 43 s (20 atoms, 108 k-points, 3 steps) on 16 vCPUs, summing to 59 s.", "r²SCAN+U+rVV10 single point with band energies, 2 runs (20 atoms, 108 k-points, spin-polarised): 21 s (bands at 3 k-points) and 23 s (bands at 29 k-points) on 16 vCPUs (Intel Xeon).", "Together these used 32 vCPU-minutes."]}}